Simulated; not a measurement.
{"formula": "La4Ir2Br", "space_group": "R-3m", "property": "relaxed structure and formation energy", "method": {"name": "r²SCAN+rVV10", "program": "our DFT code", "known_error": "On layered crystals in our tests, it missed measured formation enthalpies by 0.08 eV per atom and volumes by 1.9% on average. Its competing phases and elements may have used any of our builds. Put on one zero, their energies agreed within 0.13 meV per atom in nine of ten, but about one magnetic run in fifty ended in another state."}, "notes": ["A learned potential took the relaxation's first steps, and DFT finished it. No distortion of lower symmetry was looked for, except any that an order of spins or orbitals brings, so the crystal may be unstable against one.", "The values with spin–orbit coupling rest on a further run, with no atom moved. All the others leave it out. In our tests on six compounds, our DFT code and VASP differed by 0.01 eV per atom on average in the coupling's effect on the formation energy.", "The hull is built from a list of measured and predicted phases of these elements, in the same method. Most of those were relaxed by a learned potential and then loosely by DFT, which in a few left the potential's cell as it was.", "In our tests the cohesive energies of 22 transition metals missed by 0.4 eV per atom on average, and a compound carries its elements' errors in proportion.", "The states at the Fermi level are averaged over about 0.1 eV.", "A label such as La1 counts that element's sites, in the structure's order.", "The formation energy is relative to double hcp La, fcc Ir and solid Br₂.", "Our list of phases has no other structure of this formula, so none was compared."], "values": {"formation_energy_eV_per_atom": -1.033, "energy_above_hull_meV_per_atom": 27, "cohesive_energy_eV_per_atom": 5.83, "band_gap_eV": 0.0, "states_at_fermi_level_per_eV_per_atom": 0.59, "unenhanced_sommerfeld_coefficient_mJ_per_K2_per_mol_of_atoms": 1.39, "density_g_per_cm3": 7.66, "volume_Å3_per_atom": 31.59, "magnetic_order": "none", "formation_energy_with_spin_orbit_eV_per_atom": -1.009, "band_gap_with_spin_orbit_eV": 0.0, "states_at_fermi_level_with_spin_orbit_per_eV_per_atom": 0.62, "dimensions_of_bonding": 2, "is_polar": false, "nearest_neighbours_Å": {"La–Ir": 2.85, "La–Br": 3.38}, "neighbours": {"La1": "3 Ir at 2.85 Å and 3 La at 3.87 Å", "La2": "3 Ir at 2.87 Å, 3 Br at 3.38 Å and 3 La at 3.87 Å", "Ir": "6 La (3 at 2.85 and 3 at 2.87 Å) [octahedron, angles 85 to 95°]", "Br": "6 La at 3.38 Å [BrLa₆ octahedron, angles 77 to 103°]"}, "lowest_mixture_of_other_formulas": [{"formula": "La2IrBr", "space_group": "R-3m", "share_of_atoms": 0.571, "formation_energy_eV_per_atom": -1.371, "structure_is_from": "Alexandria"}, {"formula": "La7Ir3", "space_group": "P6_3mc", "share_of_atoms": 0.238, "formation_energy_eV_per_atom": -0.604, "structure_is_from": "the Materials Project"}, {"formula": "La5Ir3", "space_group": "P4/ncc", "share_of_atoms": 0.191, "formation_energy_eV_per_atom": -0.695, "structure_is_from": "the Materials Project"}], "energy_above_that_mixture_meV_per_atom": 27}, "structure": {"cell": {"a": 4.21, "c": 43.206}, "sites": [["La", "6c", 0, 0, 0.1239], ["La", "6c", 0, 0, 0.279], ["Ir", "6c", 0, 0, 0.4228], ["Br", "3a", 0, 0, 0]], "relaxed_in": "r²SCAN+rVV10", "before_relaxation": {"source": "a calculated one from the Alexandria database", "space_group": "R-3m", "cell": {"a": 4.247, "c": 43.506}, "sites": [["La", "6c", 0, 0, 0.1243], ["La", "6c", 0, 0, 0.2782], ["Ir", "6c", 0, 0, 0.4235], ["Br", "3a", 0, 0, 0]]}}, "notes_on_the_results": {"notes": ["Through its 3 Br, La2 shares edges with 3 La, and corners with 9 La (La–Br–La 77 to 180°). That count leaves out Ir.", "The strongest bonds, judged by their lengths, form layers, and the shortest contact between those is La–La at 4.42 Å.", "The relaxed crystal is itself among the listed phases, one from Alexandria.", "No lower state came from starting with parallel or opposed spins."]}, "run_times": {"relaxation_and_ground_state": ["The learned potential PET-MAD, first guess at the structure, which DFT may not use (7 atoms): 12 s on 4 vCPUs (Intel Xeon).", "Our DFT code, r²SCAN+rVV10 single point, 12 runs: from 6 s (7 atoms, 169 k-points, light settings) to 99 s (14 atoms, 100 k-points, spin-polarised, light settings) on 4 vCPUs, summing to 6.1 min.", "Our DFT code, r²SCAN+rVV10 relaxation (7 atoms, 196 k-points, 5 steps): 18 s on 4 vCPUs (Intel Xeon 6975P-C).", "Our DFT code, r²SCAN+rVV10 single point with band energies (7 atoms, 256 k-points, bands at 111 k-points): 1.9 min on 4 vCPUs (AMD EPYC 7R43).", "Our DFT code, r²SCAN+rVV10 single point with density of states (7 atoms, 100 k-points, 800-point k-mesh for the density of states): 14 s on 4 vCPUs (Intel Xeon 6975P-C).", "Our DFT code, r²SCAN+rVV10+SOC single point with density of states (7 atoms, 100 k-points, 800-point k-mesh for the density of states): 73 s on 4 vCPUs (Intel Xeon Platinum 8259CL).", "Together these used 40 vCPU-minutes."]}}